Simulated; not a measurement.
{"formula": "Rh3Cu2Sb", "space_group": "P-3m1", "property": "relaxed structure and formation energy", "method": {"name": "r²SCAN", "program": "dft", "known_error": "On alloys and other crystals with few anions or none in our tests, it missed measured formation enthalpies by 0.05 eV per atom and volumes by 1.5% on average. Its competing phases and elements may have used one too. Put on one zero, their energies agreed within 0.13 meV per atom in nine of ten, but about one magnetic run in fifty ended in another state."}, "notes": ["A learned potential took the relaxation's first steps, and DFT finished it. No distortion of lower symmetry was looked for, except any that an order of spins or orbitals brings, so the crystal may be unstable against one.", "The values with spin–orbit coupling rest on a further run, with no atom moved. All the others leave it out.", "The hull is built from a list of measured and predicted phases of these elements, in the same method. Most of those were relaxed by a learned potential and then loosely by DFT, which in a few left the potential's cell as it was.", "In our tests the cohesive energies of 22 transition metals missed by 0.4 eV per atom on average, and a compound carries its elements' errors in proportion.", "The states at the Fermi level are averaged over about 0.1 eV.", "A label such as Rh1 counts that element's sites, in the structure's order.", "The formation energy is relative to fcc Rh, fcc Cu and rhombohedral Sb.", "Our list of phases has no other structure of this formula, so none was compared."], "values": {"formation_energy_eV_per_atom": -0.211, "energy_above_hull_meV_per_atom": 0, "cohesive_energy_eV_per_atom": 4.65, "band_gap_eV": 0.0, "states_at_fermi_level_per_eV_per_atom": 0.66, "unenhanced_sommerfeld_coefficient_mJ_per_K2_per_mol_of_atoms": 1.56, "density_g_per_cm3": 11.02, "volume_Å3_per_atom": 14.0, "magnetic_order": "none", "formation_energy_with_spin_orbit_eV_per_atom": -0.207, "band_gap_with_spin_orbit_eV": 0.0, "states_at_fermi_level_with_spin_orbit_per_eV_per_atom": 0.67, "dimensions_of_bonding": 3, "is_polar": false, "nearest_neighbours_Å": {"Rh–Cu": 2.54, "Rh–Sb": 2.62}, "neighbours": {"Rh1": "6 Cu at 2.59 Å, 2 Sb at 2.64 Å and 6 Rh at 3.05 Å", "Rh2": "5 Cu (1 at 2.54, 3 at 2.68 and 1 at 2.74 Å), 3 Sb at 2.62 Å and 6 Rh (3 at 3.02 and 3 at 3.05 Å)", "Cu": "8 Rh at 2.54 to 2.74 Å, 3 Cu at 2.90 Å and 3 Sb at 3.11 Å", "Sb": "8 Rh (6 at 2.62 and 2 at 2.64 Å) and 6 Cu at 3.11 Å"}, "lowest_mixture_of_other_formulas": [{"formula": "Rh2CuSb", "space_group": "I4/mmm", "share_of_atoms": 0.667, "formation_energy_eV_per_atom": -0.316, "structure_is_from": "OQMD"}, {"formula": "Cu", "share_of_atoms": 0.167}, {"formula": "Rh", "share_of_atoms": 0.167}], "energy_above_that_mixture_meV_per_atom": 0}, "structure": {"cell": {"a": 4.285, "c": 5.282}, "sites": [["Rh", "1a", 0, 0, 0], ["Rh", "2d", "1/3", "2/3", 0.3367], ["Cu", "2d", "1/3", "2/3", 0.8563], ["Sb", "1b", 0, 0, 0.5]], "relaxed_in": "r²SCAN", "before_relaxation": {"source": "a calculated one from the Open Quantum Materials Database", "space_group": "P-3m1", "cell": {"a": 4.323, "c": 5.332}, "sites": [["Rh", "1a", 0, 0, 0], ["Rh", "2d", "1/3", "2/3", 0.3368], ["Cu", "2d", "1/3", "2/3", 0.8555], ["Sb", "1b", 0, 0, 0.5]]}}, "notes_on_the_results": {"notes": ["The relaxed crystal is itself among the listed phases, one from OQMD.", "No lower state came from starting with parallel or opposed spins."]}, "run_times": {"relaxation_and_ground_state": ["The learned potential PET-MAD, first guess at the structure, which DFT may not use (6 atoms): 14 s on 4 vCPUs (Intel Xeon).", "r²SCAN single point, 12 runs: from 4 s (6 atoms, 135 k-points, spin-polarised) to 14 s (6 atoms, 448 k-points, spin-polarised, light settings) on 4 vCPUs, summing to 98 s.", "r²SCAN single point, 2 runs (12 atoms, spin-polarised, light settings): 12 s (224 k-points) and 13 s (256 k-points) on 16 vCPUs (AMD EPYC).", "r²SCAN relaxation (6 atoms, 525 k-points, 5 steps): 7 s on 4 vCPUs (AMD EPYC 9R45).", "r²SCAN single point with band energies (6 atoms, 486 k-points, bands at 250 k-points): 19 s on 4 vCPUs (Intel Xeon 6975P-C).", "r²SCAN single point with density of states (6 atoms, 288 k-points, 2,304-point k-mesh for the density of states): 12 s on 4 vCPUs (Intel Xeon Platinum 8488C).", "r²SCAN+SOC single point with density of states (6 atoms, 288 k-points, 2,304-point k-mesh for the density of states): 3 s on one H100 GPU.", "Together these used 17 vCPU-minutes and 3 s of an H100."]}}